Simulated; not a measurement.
{"formula": "CoSb3", "space_group": "Im-3", "property": "the elastic constants, and the bulk, shear and Young's moduli", "method": {"name": "small strains, starting from the crystal as relaxed in AM05", "program": "VASP 6.6.1", "run_in": "AM05", "as_run": ["VASP strained the relaxed crystal, in AM05."], "in_general": "The cell is strained slightly along each independent direction, its atoms are relaxed, and the elastic constants are read from the stresses, in the ground state's own method and magnetic order. The moduli are Hill's means for a dense polycrystal at 0 K. They say how a perfect crystal gives at first, and nothing of when it yields or breaks. Our DFT code, VASP or ABINIT gives the forces and stresses, and our own scripts fit the constants to them. Outside our DFT code they also relax the atoms, and they correct VASP's stress for its cutoff."}, "notes": ["VASP strained the relaxed crystal, in AM05."], "values": {"bulk_modulus_in_GPa": 96, "shear_modulus_in_GPa": 64, "Young's_modulus_in_GPa": 156}, "structure": {"cell": {"a": 8.975}, "sites": [["Co", "8c", 0.25, 0.25, 0.25], ["Sb", "24g", 0, 0.1599, 0.3333]], "relaxed_in": "AM05", "starting_structure": "a measured one from the Crystallography Open Database"}, "notes_on_the_results": {"notes": ["Elastic constants in GPa (atoms relaxed under strains of about 1%): C₁₁ = 205, C₁₂ = 42.3, C₄₄ = 54.0.", "A polycrystal, by Hill's mean: bulk modulus 96.4 GPa, shear modulus 63.6 GPa, Young's modulus 156 GPa, Poisson's ratio 0.23."]}, "run_times": {"this_calculation": ["The learned potential PET-OMat, finite-difference Hessian to precondition DFT's relaxation, 2 runs (16 atoms): 9 s each on 4 vCPUs (AMD EPYC).", "VASP, AM05 relaxation in a fixed cell for the elastic constants, 2 runs (16 atoms, 8×8×8 k-mesh): 59 min (3 steps) and 74 min (4 steps) on 32 vCPUs (AMD EPYC).", "Together these used 71 vCPU-hours."]}}